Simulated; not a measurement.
{"property": "adsorption energy beyond DFT", "adsorbate": "InMe3", "adsorbate_name": "trimethylindium", "adsorbate_formula": "C3H9In", "surface": "a free monolayer of MoS₂", "series": ["Adsorption of the compounds MMe3 on a free monolayer of MoS₂, changing the central atom M", "Adsorption of InMe3 on layered materials, changing the material"], "definition": "The energy of the slab with one adsorbate, less those of the relaxed clean slab and the free adsorbate, so that a negative one means binding. It has no zero-point, thermal or spin–orbit term.", "slab": "The sheet has the bulk crystal's lattice, and one atom is held so that it can't drift. Its cell has 32 S and 16 Mo, and one adsorbate on one side, which is 0.72 per nm².", "structures": "A value beyond DFT is from single points on r²SCAN+rVV10's lattice and structures, and not at its own minimum. The structure with the adsorbate is the lowest found in which it stays whole, from poses that learned potentials proposed. Its In is near enough to the surface's S for a long or partial bond.", "methods": {"RPA": "Exact exchange and the RPA's correlation on PBEsol's orbitals, with PAW, cutoffs of 570 eV for the orbitals and 200 eV for the response, and the DFT code's own corrections for that cutoff and for the mesh. It takes the whole slab, without spin, in a cell 18 Å high, with the k-point (0.5, 0.5), and the free adsorbate in a box. rSE adds renormalised single excitations.", "the functionals": "Plane-wave PAW DFT, with a dipole correction and Gaussian smearing of 0.01 eV, extrapolated to none. r²SCAN+rVV10 relaxed the slabs at a cutoff of 570 eV with a shifted 2×2 mesh. rev-vdW-DF2, RPBE-D3, HSE06-D3 and ωB97M-V are self-consistent single points on those structures, at 510 eV (570 for ωB97M-V). D3 is the dftd3 library's, with zero damping for RPBE and Becke–Johnson damping for HSE06. The free adsorbate is in a box, at Γ, relaxed from a conformer that the learned potential OrbMol chose. The DFT code's cutoffs are the middle of a smooth edge, and its single points have its search for lower electronic states. The slab's runs have no spin, and that with the adsorbate was tested for a magnetic state."}, "known_errors": {"beyond DFT": "This sort of face and adsorbate is unchecked against measurements. In 76 adsorptions on covalent faces, mostly weak ones (with a median of 0.4 eV), correcting a cluster to CCSD(T) moved RPA+rSE by 0.03 eV (6%) on average, and the RPA alone lay 0.09 eV (17%) from the result. In tests of convergence alone, a finer mesh or a higher response cutoff moved the RPA by 0.01 eV (1%) on average.", "the functionals": "Against 9 measured energies of hydrocarbons, N₂ and CO on graphite or graphene, r²SCAN+rVV10 passed our check. It missed them by 0.01 eV on average (3% of their mean), and changes between like cases by 0.02 eV (7%). The other methods' errors in the energies were 6% in rev-vdW-DF2 and 6% in RPBE-D3. None of those adsorbates had In, so this case counts as unchecked. In 76 adsorptions of molecules on silicon and, less often, its oxide and nitride, mostly weak ones, the mean differences from our values corrected to CCSD(T) were 8% (0.05 eV) for r²SCAN+rVV10, 10% for rev-vdW-DF2, 12% for ωB97M-V, 15% for RPBE-D3 and 17% for HSE06-D3. In 70 random cases, two searches that were at least as thorough as this one differed by over 0.05 eV in five (by up to 1.2 eV, or about 50%), and in a sixth only one of them found a minimum with the molecule whole. So a lower structure is missed in a few per cent or more. In 25 cases, 1.3 to 2 times the area moved the energy by 0.02 eV on average (1%), and 0.19 at most. In 27 cases on nine crystalline faces, a slab half as thick again moved it by 0.01 eV on average (1%) and 0.08 at most, but on rutile TiO₂(110) the thickness moved it by up to 0.3 eV (12%)."}, "adsorption_energy_eV": {"RPA+rSE": -0.57, "RPA": -0.46, "r²SCAN+rVV10": -0.56, "rev-vdW-DF2": -0.52, "RPBE-D3": -0.61, "HSE06-D3": -0.82, "ωB97M-V": -0.63}, "agreement": "All the methods agree on the sign.", "parts_of_RPA+rSE_eV": {"without_correlation": 0.55, "RPA_correlation": -1.01, "single_excitations": -0.11}, "structure": {"about": "In Å, from the slab's nearest atom, with z along the outward normal.", "cell_ang": [[12.693, 0.0, 0.0], [-6.346, 10.992, 0.0], [0.0, 0.0, 24.0]], "adsorbate": ["In -3.18 0.00 3.06", "C -1.60 1.48 3.27", "H -1.24 1.42 4.30", "H -1.96 2.49 3.09", "H -0.75 1.27 2.61", "C -2.68 -2.11 3.27", "H -1.63 -2.31 3.08", "H -3.28 -2.74 2.61", "H -2.91 -2.40 4.30", "C -5.25 0.62 3.27", "H -5.39 0.96 4.31", "H -5.50 1.46 2.62", "H -5.95 -0.19 3.09"], "nearest_atoms_of_the_slab": ["S 0.00 0.00 0.00", "S -4.77 -2.75 0.00", "S -4.76 2.76 0.00", "S -3.18 0.00 0.00", "S -1.58 -2.75 -0.01", "S -6.36 0.00 -0.01", "S -1.59 2.76 0.00", "S -3.18 -5.49 0.00", "S 1.58 2.75 0.00", "S -7.94 2.75 0.00"]}, "run_times": ["the RPA on PBEsol's orbitals, in the DFT code, 2 runs (48 to 61 atoms): 45 s each on one H200.", "the RPA on PBEsol's orbitals, for the free adsorbate, in the DFT code (13 atoms): 40 s on one H200."]}